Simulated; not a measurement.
{"property": "migration barrier of a dopant or an impurity", "host": "BeO", "host_structure": "wurtzite", "guest": "Cl", "defect": "interstitial Cl", "charge": -1, "unpaired_electrons": 0, "choice_of_charge": "A rough first look in r²SCAN tried the charges +1 and −1. This one was taken as the lowest of those over part of the gap. It needn't be the stable one at a given Fermi level.", "definition": "The highest point of the lowest path that was found on which the guest can travel without end in at least one direction, counted from the defect's lowest form (a form is a relaxed local minimum), at a fixed charge and spin. As for diffusion in equilibrium, the path needn't pass through that form, though a guest that starts there has to get out of it first. The guest may take a host atom's site while that atom stays beside it (within 3.3 Å for the lowest form, unless the path has a lower one, and about 4.6 Å on the way, or 0.3 Å more in the larger cell). It leaves out the energy to form the defect, and any trapping at others.", "method": "Plane-wave PAW DFT in our DFT code, on the host's r²SCAN lattice, with the supercell fixed and all atoms free. Forms were relaxed from many starts and joined by climbing-image elastic bands, in r²SCAN at 420 eV, in 144 sites with one mean-value k-point. The search then went on from its low forms and hops in 432 sites with the Γ point. In all it took 156 relaxations and 156 bands in r²SCAN. r²SCAN's barrier is from single points on the deciding structures, at 520 eV with one mean-value k-point. HSE06's adds to each of those the change from r²SCAN to HSE06 in the 144-site cell, where both relaxed the forms and the bands. HSE06 had no search of its own. The barrier has no spin polarisation. Single points at 420 eV, with the searches' k-points, then tested the lowest form and the highest saddle against r²SCAN's triplet and, if that lay under 2.5 eV above, against a start with opposite spins. Warnings about magnetism can come from those. A charged cell has a uniform background, and no correction, which would nearly cancel in a barrier. There is no zero-point, thermal, spin–orbit or added dispersion term.", "known_errors": "Against measured barriers of interstitials, r²SCAN missed 13 in covalent semiconductors, mostly silicon, by 0.11 eV on average (at worst 0.75 too low); 5 of H, Li and He in TiO₂, SnO₂ and In₂O₃ by 0.42 eV on average (at worst 1.15 too low); and 10 loosely measured ones, most in nitrides, by 0.43 eV on average (at worst 1.15 too low). HSE06 did about as well. None was of a halogen or in HfO₂, ZrO₂ or Al₂O₃, and a measured barrier can include trapping or be along a harder direction. The search can miss a lower form or path. A second one, with other random starts and twice the effort, moved 3 of 97 barriers by over 0.1 eV. VASP, on the same structures, came within 0.02 eV of 18 r²SCAN barriers of closed-shell defects in hosts with a gap, on average, and 0.11 at worst.", "migration_barrier_eV": {"r2SCAN": 2.04, "HSE06": 2.0}, "r2SCAN_barrier_is_for_travel": "in all three dimensions, to within about 0.05 eV", "directions": {"about": "These are r²SCAN's as relaxed, and those by extent count from form A. Directions and planes are in the conventional cell, and stand for their equivalents, which together may span more dimensions than one path does. All but the lowest had a lighter search, and so are upper bounds.", "r2SCAN_barriers_by_extent_of_travel_eV": {"within the (0 0 1) plane": 2.04, "in all three dimensions": 2.06}, "if_it_never_rests_on_a_host_site": {"r2SCAN_barrier_eV": 0.73, "from_a_form_whose_r2SCAN_energy_is_eV": 1.31, "which_is": "Cl 0.6 Å from a site of Be, with a displaced Be atom 1.8 Å from it. Nearest to the guest are 1 Be at 1.76 Å and 1 O at 2.16 Å."}}, "path": {"about": "Structures and energies here are r²SCAN's as relaxed, before the final single points, and energies count from form A. A letter stands for all of a form's copies by symmetry, and a hop may be taken either way. Up to five of the lowest forms are listed, with those on the path. Other atoms than those named may lie well off their sites.", "forms": {"A": {"r2SCAN_energy_eV": 0.0, "is": "Cl on a site of O, with a displaced O atom 3.8 Å from it. Nearest to the guest are 3 Be at 1.97 to 2.01 Å and 1 Be at 2.25 Å."}, "B": {"r2SCAN_energy_eV": 0.04, "is": "Cl on a site of O, with a displaced O atom 2.8 Å from it. Nearest to the guest are 4 Be at 2.01 to 2.05 Å."}, "C": {"r2SCAN_energy_eV": 0.09, "is": "Cl on a site of O, with a displaced O atom 2.8 Å from it. Nearest to the guest are 4 Be at 2.01 to 2.04 Å."}, "D": {"r2SCAN_energy_eV": 0.56, "is": "Cl on a site of O, with a displaced O atom 2.6 Å from it. Nearest to the guest are 4 Be at 1.96 to 2.05 Å."}, "E": {"r2SCAN_energy_eV": 0.6, "is": "Cl on a site of O, with a displaced O atom 2.4 Å from it. Nearest to the guest are 4 Be at 1.92 to 2.04 Å and 1 O at 2.36 Å."}, "F": {"r2SCAN_energy_eV": 0.6, "is": "Cl on a site of O, with a displaced O atom 2.3 Å from it. Nearest to the guest are 4 Be at 1.89 to 2.07 Å and 1 O at 2.34 Å."}, "G": {"r2SCAN_energy_eV": 0.61, "is": "Cl on a site of O, with a displaced O atom 3.3 Å from it. Nearest to the guest are 4 Be at 1.95 to 2.11 Å."}, "H": {"r2SCAN_energy_eV": 0.65, "is": "Cl on a site of O, with a displaced O atom 3.0 Å from it. Nearest to the guest are 4 Be at 1.98 to 2.08 Å."}, "I": {"r2SCAN_energy_eV": 0.71, "is": "Cl on a site of O, with a displaced O atom 3.8 Å from it. Nearest to the guest are 3 Be at 1.94 to 1.98 Å, 1 Be at 2.32 Å and 1 O at 2.41 Å."}, "J": {"r2SCAN_energy_eV": 0.8, "is": "Cl on a site of O, with a displaced O atom 2.5 Å from it. Nearest to the guest are 4 Be at 1.94 to 2.10 Å."}, "K": {"r2SCAN_energy_eV": 1.04, "is": "Cl 0.5 Å from a site of O, with a displaced O atom 2.2 Å from it. Nearest to the guest are 2 Be at 1.87 to 1.90 Å, 1 O at 2.21 Å and 2 Be at 2.25 Å."}, "L": {"r2SCAN_energy_eV": 1.49, "is": "Cl 0.8 Å from a site of Be, with a displaced O atom 2.1 Å from it. Nearest to the guest are 1 Be at 1.78 Å and 1 O at 2.09 Å."}, "M": {"r2SCAN_energy_eV": 1.75, "is": "Cl between the sites. Nearest to the guest are 3 Be at 1.86 to 1.94 Å and 3 O at 2.23 to 2.26 Å."}}, "hops": [{"hop": 1, "between": ["B", "J"], "largest_moves": "O by 1.1 Å", "r2SCAN_energies_along_it_eV": [0.04, 0.25, 0.74, 1.0, 0.8]}, {"hop": 2, "between": ["D", "J"], "largest_moves": "Be by 0.8 Å", "r2SCAN_energies_along_it_eV": [0.56, 0.78, 1.01, 0.89, 0.8]}, {"hop": 3, "between": ["K", "D"], "largest_moves": "O by 1.0 Å", "r2SCAN_energies_along_it_eV": [1.04, 1.32, 1.19, 0.83, 0.56]}, {"hop": 4, "between": ["K", "I"], "largest_moves": "O by 1.1 Å and O by 1.1 Å", "r2SCAN_energies_along_it_eV": [1.04, 1.08, 1.05, 1.05, 0.71]}, {"hop": 5, "between": ["I", "A"], "largest_moves": "O by 1.2 Å", "r2SCAN_energies_along_it_eV": [0.71, 0.86, 1.02, 0.76, 0.11, 0.0]}, {"hop": 6, "between": ["A", "H"], "largest_moves": "O by 1.0 Å", "r2SCAN_energies_along_it_eV": [0.0, 0.31, 0.96, 0.72, 0.67, 0.65]}, {"hop": 7, "between": ["G", "H"], "largest_moves": "O by 0.8 Å", "r2SCAN_energies_along_it_eV": [0.61, 0.63, 0.67, 0.68, 0.65]}, {"hop": 8, "between": ["F", "G"], "largest_moves": "O by 0.8 Å", "r2SCAN_energies_along_it_eV": [0.6, 0.64, 0.64, 0.72, 0.61]}, {"hop": 9, "between": ["M", "F"], "largest_moves": "O by 1.4 Å and Cl by 1.3 Å", "r2SCAN_energies_along_it_eV": [1.75, 1.77, 1.74, 1.68, 1.37, 0.79, 0.67, 0.6]}, {"hop": 10, "between": ["M", "L"], "largest_moves": "Cl by 1.5 Å", "r2SCAN_energies_along_it_eV": [1.75, 1.85, 2.04, 1.89, 1.59, 1.49], "is_the_highest": true}], "a_sequence_of_hops_that_repeats": [1, 2, 3, 4, 5, 6, 7, 8, 9, 10, 10, 9, 8, 7, 6, 5, 4, 3, 2, 1], "at_the_highest_saddle": "Nearest to the guest are 4 Be at 1.87 to 2.12 Å and 3 O at 2.18 to 2.32 Å."}, "r2SCAN_as_relaxed_by_sites_in_the_supercell_eV": {"144": 2.09, "432": 2.04, "144, for the larger cell's form and saddle": 2.19}, "structures": {"about": "The cells are the host's r²SCAN ones. The atoms are those within 4.5 Å of the guest, in Å from it, as r²SCAN relaxed them. The saddle needn't lie beside the lowest form.", "space_group": "P6_3mc (186)", "conventional_cell_ang": [[2.69, 0.0, 0.0], [-1.345, 2.33, 0.0], [0.0, 0.0, 4.37]], "supercell_ang": [[0.0, 13.979, 0.0], [-12.106, 6.99, 0.0], [0.0, 0.0, 17.479]], "lowest_form": ["Cl 0.00 0.00 0.00", "Be 1.63 0.89 0.65", "Be 0.04 -1.86 0.64", "Be 0.04 -0.02 -2.01", "Be -1.86 0.98 0.79", "O -2.67 -0.13 -0.19", "O -1.31 2.36 -0.04", "O -1.26 0.75 2.32", "O 1.44 2.34 0.00", "O -1.32 0.77 -2.30", "O -1.31 -2.43 -0.01", "O 1.41 0.77 -2.25", "O 0.06 -1.63 2.23", "O 0.04 -1.61 -2.25", "Be 0.06 -0.02 2.77", "O 1.45 0.77 2.23", "O 2.79 -0.01 0.01", "O 1.40 -2.41 0.00", "Be 0.02 3.08 0.55", "Be -2.66 -1.58 0.51", "Be -1.32 2.32 -1.66", "Be -2.64 -0.06 -1.76", "Be 1.40 2.32 -1.66", "Be -1.31 -2.38 -1.68", "Be 2.75 -0.02 -1.66", "Be 1.39 -2.37 -1.66", "Be 2.75 -1.59 0.55", "O -2.63 -1.58 2.18", "O -3.21 1.53 1.25", "O 0.05 3.08 -2.20", "O 0.09 3.09 2.20", "O 2.72 -1.57 -2.19", "O -2.64 -1.62 -2.25", "O 2.75 -1.58 2.19", "Be -1.32 -2.37 2.75", "Be 1.41 2.33 2.76", "Be -1.27 2.36 2.81", "Be -2.64 -0.06 2.87", "Be 1.42 -2.38 2.76", "Be 2.77 -0.04 2.76", "Be -3.99 0.91 0.13", "Be -2.74 2.98 0.61", "Be -1.33 0.77 -3.92", "Be 2.77 3.13 0.54", "Be 1.42 0.77 -3.89", "Be -1.32 -3.96 0.54", "Be 0.04 -1.62 -3.90", "Be 4.13 0.76 0.54", "Be 1.41 -3.96 0.54", "O 0.05 -0.03 -4.39", "O 0.10 -0.04 4.41"], "highest_saddle": ["Cl 0.00 0.00 0.00", "Be 0.92 0.31 -1.59", "Be -0.03 1.20 1.48", "Be -1.91 0.12 -0.83", "Be 0.98 -1.26 1.39", "O 1.33 0.34 1.69", "O -0.37 1.27 -1.86", "O -2.20 0.05 0.73", "Be -0.43 -2.12 -0.94", "O 0.97 -1.40 -1.69", "O -0.50 -2.24 0.75", "Be -1.86 -1.39 1.27", "O -1.80 -1.37 -1.53", "O -0.34 2.62 0.72", "Be -0.37 2.61 -1.02", "O 2.33 1.05 -1.56", "O 2.26 -2.04 0.70", "Be 2.56 1.15 1.49", "O -0.47 1.09 2.99", "Be 2.27 -2.06 -0.98", "Be 1.06 0.26 3.29", "O 0.92 -1.45 3.02", "Be -0.44 1.12 -3.35", "O 2.35 2.61 0.73", "Be 2.30 2.59 -0.94", "O -3.11 1.02 -1.49", "Be -3.22 1.01 1.28", "O -1.76 -1.33 2.93", "Be 0.96 -1.37 -3.26", "Be 1.00 3.40 1.26", "Be 3.64 0.26 -0.94", "O 3.71 0.29 0.72", "Be -1.75 -1.30 -3.16", "O 0.98 3.41 -1.49", "O 0.98 0.25 -3.72", "Be -1.77 0.25 3.42", "Be -3.13 -2.13 -0.94", "O -3.18 -2.19 0.71", "Be -0.44 -3.70 1.27", "Be -1.73 3.33 1.25", "O -0.41 -3.66 -1.50", "Be 3.62 -1.26 1.26", "O -3.10 2.57 0.71", "Be -0.43 -2.13 3.47", "O -1.75 3.39 -1.49", "Be -3.08 2.57 -0.94", "Be 2.35 1.06 -3.21", "O 3.64 -1.29 -1.49", "O -1.76 0.24 -3.74", "O 2.62 1.23 3.16", "O -0.42 -2.10 -3.73", "Be -0.40 2.62 3.48", "O -3.14 1.04 2.93", "Be 2.27 -3.61 1.24"]}, "warnings_in_any_run_including_those_set_aside": {"cutoff_below_recommended": "The cutoff of 420 eV is below the recommended 500 eV.", "barrier_in_doubt": "Irregular forces or failed SCFs left it unclear whether the highest-energy image is a first-order saddle point.", "neb_end_point": "The last end point is at least 0.008 eV higher than another geometry on the same side of the energy maximum, so the barrier from this end point is underestimated.", "lost_moment": "An atom or the cell lost its initial magnetic moment."}, "run_times": ["a first look at one charge, with several r²SCAN relaxations side by side, in our DFT code (145 atoms): 162 s on 16 vCPUs (AMD EPYC).", "a stretch of the search, which is many r²SCAN relaxations and elastic bands, in our DFT code, 5 runs (145 to 433 atoms): 2,935 to 6,463 s each on 16 vCPUs (AMD EPYC).", "r²SCAN single point, in our DFT code, 2 runs (145 atoms): 17 to 23 s each on 16 vCPUs (AMD EPYC).", "r²SCAN single point, at the higher cutoff and on the finer mesh, in our DFT code, 6 runs (433 atoms): 66 to 120 s each on 16 vCPUs (AMD EPYC).", "relaxations in r²SCAN and then in HSE06, in our DFT code, 3 runs (145 atoms): 75 to 85 s each on 16 vCPUs (AMD EPYC).", "elastic bands in r²SCAN and then in HSE06, with their ends' relaxations, in our DFT code, 3 runs (145 atoms): 371 to 555 s each on 16 vCPUs (AMD EPYC).", "HSE06 single point, in our DFT code (145 atoms): 61 s on 16 vCPUs (AMD EPYC).", "r²SCAN single points that test a closed shell against spin-polarised states, in our DFT code, 3 runs (145 to 433 atoms): 55 to 192 s each on 16 vCPUs (AMD EPYC)."]}